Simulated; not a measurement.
{"formula": "AgGa2AsSe2", "space_group": "I-4m2", "property": "band gap", "method": {"name": "HSE06, without phonons or spin–orbit coupling, but for the values that name the coupling", "program": "dft", "known_error": "In our tests on 80 compounds of Cu or Ag, HSE06 missed the measured gap by 0.35 eV on average, and was usually too narrow."}, "values": {"band_gap_eV": 0.92, "gap_type": "direct", "valence_top_at": "Γ", "conduction_bottom_at": "Γ", "least_direct_gap_eV": 0.92, "band_gap_with_spin_orbit_eV": 0.85}, "structure": {"cell": {"a": 3.965, "c": 18.226}, "sites": [["Ag", "2a", 0, 0, 0], ["Ga", "4e", 0, 0, 0.3273], ["As", "2c", 0, 0.5, 0.25], ["Se", "4f", 0, 0.5, 0.5946]], "relaxed_in": "r²SCAN+rVV10", "starting_structure": "a calculated one, made by putting other elements into a structure from the Materials Project or the Crystallography Open Database and relaxing it with the learned potential PET-OMat"}, "ground_state": {"method": "r²SCAN+rVV10", "program": "dft", "energy_above_hull_meV_per_atom": 24, "band_gap_eV": 0.37, "magnetic_order": "none"}, "notes_on_the_results": {"notes": ["The gap with spin–orbit coupling is HSE06's, less the 0.07 eV that the coupling takes from the gap in r²SCAN on this structure."]}, "run_times": {"this_property": ["HSE06 single point, 2 runs (6 atoms, 147 k-points): 18 to 35 s each on 16 vCPUs (AMD EPYC).", "r²SCAN single point, 2 runs (6 atoms): 3 s (64 k-points) and 6 s (256 k-points) on 4 vCPUs (AMD EPYC).", "r²SCAN single point with band energies, 3 runs (6 atoms, 243 k-points): from 6 s (bands at 3 k-points) to 12 s (bands at 87 k-points) on 4 vCPUs (AMD EPYC), summing to 24 s.", "r²SCAN+SOC single point with band energies (6 atoms, 100 k-points, with a search for the band edges): 59 s on 16 vCPUs (Intel Xeon).", "Together these used 32 vCPU-minutes.", "Of these, the runs added for a study of the band edges with spin–orbit coupling used 18 vCPU-minutes."]}}